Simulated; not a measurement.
{"formula": "CuV6O15", "space_group": "P1", "property": "orbital make-up of the electronic states", "method": {"name": "r²SCAN+U (U = 1 eV on V), with Löwdin's projections of the states", "program": "our DFT code", "known_error": "In our tests on eleven compounds of Cr to Ni, VASP's U, which acts on other orbitals than our DFT code's, gave the d states 1 to 9 points more of the valence edge, in one made the lowest empty state another band's, and moved the d states' centre up by up to 0.4 eV and the anion's p down by up to 0.6 in the five where those were compared, while another choice of orbitals often changes a share by 10 to 60% of itself."}, "notes": ["Our DFT code projects the states on free atoms' orbitals, made orthogonal by Löwdin's method, and our own script averages over energy, so counts and shares are approximate.", "A shell's centre is the mean energy of the middle 80% of its filled states, over all its element's atoms, and its marks are the means around their 10% and 90% points. Its count includes its share of the bonds, so a formally empty shell has one too.", "What a shell has below the lowest energy that is counted, as in the 2s bands of N, O and F, is left out, so its count can be short.", "Energies are from the valence-band top, and states are counted down to −12 eV. A shell may have gaps between its marks, so its centre is a mean and needn't be a level. Weight in a distant band can pull a mark far out, and the centre too.", "The U lowers the filled states of the shell that it acts on and raises the empty ones, so these figures depend on its size.", "The shares of the highest filled and the lowest empty state are means over any states that are degenerate with them. Those within 0.3 eV can differ, since a flatter band nearby can outweigh that state.", "The rest of the states lies in shells that aren't named, such as most elements' outer s, or in no orbital, as between the atoms. Most metals' empty p shells aren't projected on, so their neighbours' counts and shares take in part of that weight.", "The remaining notes are on the crystal's structure and ground state.", "r²SCAN binds monovalent Cu in oxides too weakly against divalent Cu and the metal, by about 0.1 eV for each Cu atom in our test against measurement. So it makes Cu₂O unstable against CuO and Cu, though the real one is stable.", "r²SCAN+U can choose the wrong magnetic order, or give one to a crystal that really has none.", "A U can give moments to a compound with one d electron that really has none, as it does the metal SrVO₃, and VO₂, whose ions really pair."], "caution": "The crystal's structure or ground state is in some doubt; see the notes after the results.", "structure": {"cell": {"a": 7.199, "b": 7.858, "c": 10.101, "alpha": 106.66, "beta": 90.17, "gamma": 103.11}, "sites": [["Cu", "1a", 0.0036, -0.0113, 0.0072], ["Cu", "1a", 0.4682, 0.1244, 0.7134], ["V", "1a", 0.1053, 0.4148, 0.2491], ["V", "1a", 0.1327, 0.4994, 0.9384], ["V", "1a", 0.2192, 0.8644, 0.2363], ["V", "1a", 0.3355, 0.3198, 0.4763], ["V", "1a", 0.414, 0.6646, 0.7562], ["V", "1a", 0.4407, 0.7455, 0.4403], ["V", "1a", 0.6031, 0.4037, 0.2443], ["V", "1a", 0.6277, 0.5116, 0.9421], ["V", "1a", 0.7201, 0.8578, 0.2346], ["V", "1a", 0.8309, 0.3109, 0.4659], ["V", "1a", 0.9146, 0.6457, 0.7519], ["V", "1a", 0.9428, 0.7552, 0.4477], ["O", "1a", -0.0023, 0.949, 0.5572], ["O", "1a", 0.0622, 0.2145, 0.1386], ["O", "1a", 0.0843, 0.3464, 0.4267], ["O", "1a", 0.095, 0.2857, 0.8849], ["O", "1a", 0.1417, 0.5518, 0.1242], ["O", "1a", 0.1473, 0.5817, 0.7691], ["O", "1a", 0.1725, 0.7008, 0.3913], ["O", "1a", 0.1969, 0.8777, 0.0788], ["O", "1a", 0.2738, 0.0808, 0.3433], ["O", "1a", 0.3441, 0.2766, 0.6238], ["O", "1a", 0.3677, 0.456, 0.3007], ["O", "1a", 0.3976, 0.5835, 0.9271], ["O", "1a", 0.4036, 0.5996, 0.5714], ["O", "1a", 0.4534, 0.8814, 0.8021], ["O", "1a", 0.4578, 0.81, 0.2622], ["O", "1a", 0.4842, 0.9455, 0.5533], ["O", "1a", 0.5465, 0.2088, 0.1373], ["O", "1a", 0.5568, 0.2922, 0.8818], ["O", "1a", 0.5961, 0.3451, 0.4219], ["O", "1a", 0.6402, 0.5534, 0.1257], ["O", "1a", 0.6522, 0.6006, 0.7765], ["O", "1a", 0.6879, 0.709, 0.3958], ["O", "1a", 0.75, 0.8732, 0.0774], ["O", "1a", 0.7735, 0.0784, 0.3439], ["O", "1a", 0.8141, 0.2856, 0.6165], ["O", "1a", 0.8636, 0.4439, 0.2888], ["O", "1a", 0.8917, 0.5533, 0.9169], ["O", "1a", 0.9028, 0.6007, 0.5674], ["O", "1a", 0.9563, 0.8126, 0.2704], ["O", "1a", 0.9769, 0.865, 0.8168]], "relaxed_in": "r²SCAN+U (U = 1 eV on V)", "starting_structure": "a calculated one from the Alexandria database"}, "values": {"filled_shells": {"Cu 3d": {"electrons_per_atom": 9.5, "centre_eV": -1.13, "lower_mark_eV": -4.0, "upper_mark_eV": -0.4}, "V 3d": {"electrons_per_atom": 2.9, "centre_eV": -4.94, "lower_mark_eV": -6.7, "upper_mark_eV": -1.7}, "O 2p": {"electrons_per_atom": 4.8, "centre_eV": -4.38, "lower_mark_eV": -6.5, "upper_mark_eV": -2.5}}, "shares_within_0.3_eV_of_the_valence_band_top_percent": {"V 3d": 41, "Cu 3d": 40, "O 2p": 14, "the rest": 5}, "shares_within_0.3_eV_of_the_conduction_band_bottom_percent": {"V 3d": 88, "O 2p": 10, "Cu 3d": 1, "the rest": 1}, "shares_of_the_highest_filled_state_percent": {"V 3d": 42, "Cu 3d": 39, "O 2p": 14, "the rest": 5}, "shares_of_the_lowest_empty_state_percent": {"V 3d": 88, "O 2p": 9, "Cu 3d": 2, "the rest": 1}, "other_spins_edge_below_the_valence_band_top_eV": 0.09, "other_spins_edge_above_the_conduction_band_bottom_eV": 0.02, "top_and_bottom_have_opposite_spins": false}, "ground_state": {"method": "r²SCAN+U", "program": "our DFT code", "energy_above_hull_meV_per_atom": 17, "magnetic_order": "ferromagnetic", "kind_of_order_is_decided_in_this_method": false}, "notes_on_the_results": {"notes": ["The remaining notes are on the crystal's structure and ground state.", "The magnetic order is undecided, since the lowest states are too close to rank with confidence.", "The electrons with a U may settle in several states, and this is the lowest that a search found in this cell."]}, "run_times": {"this_property": ["Our DFT code, r²SCAN+U single point with density of states (44 atoms, 60 k-points, 384-point k-mesh for the density of states, spin-polarised): 17 min on 16 vCPUs (AMD EPYC)."]}}